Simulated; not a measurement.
{"formula": "C12H18AgN5O3S", "space_group": "Pmn2_1", "property": "spin–orbit splittings at the band edges", "method": {"name": "r²SCAN with spin–orbit coupling", "program": "dft", "known_error": "In our tests on 11 semiconductors with no atom heavier than tellurium, r²SCAN's split-off energies were typically 5% under the measured ones (in Carrier and Wei, arXiv:cond-mat/0403409), while its gaps are usually too narrow, and its spin splittings have had only one test against measurement (Sakano et al., arXiv:1205.3005)."}, "notes": ["The bands, and so the gap, were made self-consistent with spin–orbit coupling, with no atom moved.", "Coordinates of k are in the reciprocal axes of the conventional cell.", "The remaining notes are on the crystal's structure and ground state.", "r²SCAN+rVV10 puts Cu's and Ag's filled d levels too high, so such a compound's gap is typically 0.6 to 1.1 eV too narrow, and can close."], "values": {"r²SCAN_gap_without_the_coupling_eV": 3.71, "r²SCAN_gap_with_the_coupling_eV": 3.71, "valence_top_at": "Γ", "conduction_bottom_at": "zone-boundary point k = (0.5, 0.5, 0.5)", "valence_spin_splitting_meV": 0, "valence_spin_splitting_coefficient_α_eV_Å": "under 0.05", "conduction_spin_splitting_meV": 0}, "structure": {"cell": {"a": 6.57, "b": 13.083, "c": 8.268}, "sites": [["Ag", "2a", 0, 0.1117, 0.0111], ["C", "2a", 0, 0.3505, 0.5873], ["C", "2a", 0, 0.5426, 0.437], ["C", "2a", 0, 0.8528, 0.9512], ["C", "2a", 0, 0.8768, 0.543], ["C", "4b", 0.1838, 0.3978, 0.5469], ["C", "4b", 0.1804, 0.772, 0.7358], ["C", "4b", 0.1842, 0.4924, 0.4729], ["C", "4b", 0.1831, 0.955, 0.7605], ["O", "2a", 0, 0.1532, 0.5429], ["O", "4b", 0.1851, 0.2202, 0.7744], ["N", "2a", 0, 0.6378, 0.3726], ["N", "2a", 0, 0.7667, 0.8379], ["N", "2a", 0, 0.9522, 0.8634], ["N", "4b", 0.1865, 0.8698, 0.6431], ["H", "2a", 0, 0.8155, 0.4544], ["H", "2a", 0, 0.9507, 0.4822], ["H", "4b", 0.1358, 0.849, 0.0264], ["H", "4b", 0.1312, 0.672, 0.3382], ["H", "4b", 0.1792, 0.7087, 0.6499], ["H", "4b", 0.1872, 0.0272, 0.6947], ["H", "4b", 0.1732, 0.4709, 0.9416], ["H", "4b", 0.1733, 0.6401, 0.0721], ["H", "4b", 0.1842, 0.0524, 0.3389], ["H", "4b", 0.1838, 0.2316, 0.3116], ["S", "2a", 0, 0.2284, 0.6749]], "relaxed_in": "r²SCAN+rVV10", "starting_structure": "a measured one from the Crystallography Open Database"}, "ground_state": {"method": "r²SCAN+rVV10", "program": "dft", "energy_above_hull_meV_per_atom": 224, "magnetic_order": "none"}, "notes_on_the_results": {"notes": ["Without the coupling, neither edge is a threefold level that lies clear of the other bands, so no split-off energy is given.", "Spins at the valence edge: the band's two branches lie within 1 meV of each other. Near Γ they have no splitting that is linear in k, or one with a coefficient under 0.05 eV Å.", "Spins at the conduction edge: the band's two branches lie within 1 meV of each other. At the zone-boundary point k = (0.5, 0.5, 0.5) the level is fourfold, or nearly, so no one linear coefficient describes it.", "The remaining notes are on the crystal's structure and ground state.", "Its volume ends 5% smaller than in the measured structure from which it began. The calculation leaves out thermal and zero-point expansion."]}, "run_times": {"this_property": ["r²SCAN single point, 2 runs (80 atoms): 13 s (18 k-points) and 24 s (48 k-points) on 16 vCPUs (AMD EPYC).", "r²SCAN single point with band energies, 2 runs (80 atoms, 18 k-points): 28 s (bands at 19 k-points) and 40 s (bands at 37 k-points) on 16 vCPUs (AMD EPYC).", "r²SCAN+SOC single point with band energies (80 atoms, 18 k-points, with a search for the band edges over many further k-points): 3.9 min on 16 vCPUs (AMD EPYC).", "Together these used 90 vCPU-minutes."]}}